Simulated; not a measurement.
{"formula": "CsBaHgF6", "space_group": "Imma", "property": "Bader charges", "method": {"name": "r²SCAN, with Bader's analysis of the density", "program": "our DFT code", "known_error": "In our tests on over 100 crystals, our DFT code's and VASP's mean charges of an element differed by 0.01 e in the median, and by about 0.3 e at most, in perchlorates, where our DFT code's match a calculation with all the electrons."}, "notes": ["Sites are numbered by element in the order of the structure's list, and are given only where an element's atoms differ by 0.05 e or more.", "A Bader charge is not an oxidation state: in a salt it's usually smaller, and in an alloy it also counts how the atoms share the space.", "Our own script averages the atoms' charges, and gives any maximum of the density on a bond between two like atoms of a non-metal or metalloid to those atoms.", "The values leave out spin–orbit coupling.", "The remaining notes are on the crystal's structure and ground state.", "r²SCAN can choose the wrong magnetic order, or give one to a crystal that really has none."], "structure": {"cell": {"a": 8.315, "b": 8.453, "c": 10.872}, "sites": [["Cs", "4e", 0, 0.25, 0.655], ["Ba", "4c", 0.25, 0.25, 0.25], ["Hg", "4a", 0, 0, 0], ["F", "4e", 0, 0.25, 0.1005], ["F", "4e", 0, 0.25, 0.3849], ["F", "16j", 0.1759, 0.0381, 0.8666]], "relaxed_in": "r²SCAN", "starting_structure": "a calculated one from the Alexandria database"}, "values": {"mean_charges_e": {"Cs": 0.94, "Ba": 1.73, "Hg": 1.59, "F": -0.71}, "charges_of_unlike_sites_e": {"F1": -0.79, "F2": -0.86, "F3": -0.65}, "mean_basin_volumes_Å3": {"Cs": 38.6, "Ba": 25.0, "Hg": 16.7, "F": 17.4}}, "ground_state": {"method": "r²SCAN", "program": "our DFT code", "energy_above_hull_meV_per_atom": 29, "magnetic_order": "antiferromagnetic"}, "notes_on_the_results": {"notes": ["The basins leave out 3% of the cell, where the density is under 0.001 electrons per bohr³.", "The remaining notes are on the crystal's structure and ground state.", "At its size, the gap in r²SCAN is typically 20 to 40% too narrow, by our tests, and can be under half the real one."]}, "run_times": {"this_property": ["Our DFT code, r²SCAN single point with Bader charges (18 atoms, 5×5×5 k-mesh, spin-polarised): 51 s on 16 vCPUs (Intel Xeon)."]}}